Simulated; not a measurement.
{"formula": "TiPdAu6", "space_group": "C2/m", "property": "magnetic ground state among collinear orders", "method": {"name": "r²SCAN", "program": "dft", "known_error": "On metals with no moment on V to Ni or in an f shell in our tests, it told rightly whether a magnet has a net moment or is an antiferromagnet in 4 of 7, gave moments to 7 of 18 that have no magnetic order, and made weak magnets' moments several times too large. Its competing phases and elements may have used any of our builds. Put on one zero, their energies agreed within 0.13 meV per atom in nine of ten, but about one magnetic run in fifty ended in another state."}, "notes": ["The moments are spins alone, and a site's is that within a sphere whose radius is about 0.4 of its atom's shortest bond.", "The values with spin–orbit coupling rest on a further run, with no atom moved and the spins started along c. All the others leave it out.", "The polarisation is averaged over about 0.1 eV."], "caution": "Some of these results are doubtful; see the notes after them.", "structure": {"cell": {"a": 8.983, "b": 4.091, "c": 8.305, "beta": 117.74}, "sites": [["Ti", "2a", 0, 0, 0], ["Pd", "2c", 0, 0, 0.5], ["Au", "4i", 0.2468, 0, 0.3715], ["Au", "4i", 0.2512, 0, 0.8778], ["Au", "4i", 0.4984, 0, 0.7526]], "relaxed_in": "r²SCAN", "starting_structure": "a calculated one from the Alexandria database"}, "values": {"magnetic_order": "ferromagnetic", "kind_of_order_is_decided_in_this_method": false, "net_moment_μB_per_formula_unit": 0.47, "magnetisation_T": 0.04, "site_moments_μB": {"Ti": 0.35}, "spin_polarisation_at_fermi_level_percent": 7, "with_spin_orbit": {"sizes_of_spin_moments_μB": {"Ti": 0.34}, "net_spin_moment_μB_per_formula_unit": 0.48}, "without_it_on_the_same_k_points": {"sizes_of_spin_moments_μB": {"Ti": 0.41}, "net_spin_moment_μB_per_formula_unit": 0.58}, "list_of_orders": [{"order": "spins opposed in none of the Ti–Ti pairs at 4.09 Å and all at 7.66 Å", "energy_meV_per_magnetic_atom": -2.6}, {"order": "parallel spins", "energy_meV_per_magnetic_atom": 0}, {"order": "spins opposed in all of the Ti–Ti pairs at 4.09 Å and half at 7.66 Å", "energy_meV_per_magnetic_atom": 5.4}, {"order": "no moments", "energy_meV_per_magnetic_atom": 8.1}]}, "ground_state": {"method": "r²SCAN", "program": "dft", "energy_above_hull_meV_per_atom": 38}, "notes_on_the_results": {"notes": ["By their coarse meshes of k-points, the list's energies can be several meV off.", "The magnetic order is undecided, since the lowest states are too close to rank with confidence. One of them has opposed spins and no net moment, and the values are for another. DFT often gives a metal weak moments that the real one lacks, so this one's may not be real.", "No state is clearly lower than this one, of those found from six collinear starts. The list's distances and energies, per Ti, are from rougher runs with fewer k-points, on the structure relaxed from parallel spins. With the full k-points, and relaxed only where that promised a gain, the best other state lies 0.1 meV per Ti lower. That is so slight that parallel spins are shown by convention."]}}